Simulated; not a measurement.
{"step": "SiI2CH3* → CH3* + SiI2*", "face": "TaSi₂(10-12)", "about": "Part of a network of reactions for the thermal atomic layer deposition of TaSi2 on itself. The slab was cut from the crystal at rev-vdW-DF2's lattice (a = 4.800, c = 6.586 Å), and is 7.6 Å thick, with its lowest 52% of atoms held and Si outermost. In rev-vdW-DF2 it had the lowest surface energy of 24 endings of 6 low-index faces that aren't polar, each in its smallest cell, at chemical potentials midway between those of the film's equilibria with its two neighbouring solids. In rev-vdW-DF2's tests of this slab with Cl, CO and an adatom, a finer k-mesh than the energies' moved an energy of adsorption by up to 0.009 eV (0.6%), a wider cell (where the site was the same) by 0.01 eV (0.7%), and more held layers by 0.06 eV (3.8%), where the percentages are of those energies' mean size.", "method": "Plane-wave PAW DFT in our DFT code. rev-vdW-DF2 made the structures and vibrations, from starts that learned potentials proposed, and r²SCAN+rVV10, optB88-vdW and RPBE are single points on those structures. optB88-vdW is close kin to rev-vdW-DF2, so their agreement shows little, and RPBE has no dispersion, so it binds large fragments too weakly. A star marks what is adsorbed. Each fragment is alone in its cell on a clean face, where a film that grows is crowded and rough. Energies are electronic, with no zero-point energy unless they say so. The slab is Ta27Si60, with its lowest 45 atoms held, in a cell of 1.53 nm² by 25 Å, with a dipole correction. Its k-mesh is 2×2 shifted for structures and 3×3 shifted for energies, which are extrapolated from a Gaussian smearing of 0.2 eV. Each energy had a search for lower electronic states. rev-vdW-DF2's also tested for a magnet, and the other methods have spin only where it found one. Wavenumbers are with the slab held still, so by the reduced mass the stretch of a bond to one of its atoms is too low, by up to about half where that atom is much the lighter. Reactants and products are each at their lowest found, and apart, from runs that aren't among those timed here. Atoms count as bonded within 1.22 times the sum of their covalent radii plus 0.1 Å, and hollows of different stacking aren't told apart.", "search": "The learned potential PET-MAD began 18 scans and 40 guesses with the bonds half made, and refined the lowest, which it also tried at 24 other places. Another learned potential climbed from 32 copies of the lowest tops. DFT tried 3 of the lowest paths, and a lower one may exist. Moves between sites and conformers are taken to be faster than the step. One calculator jumped between all these structures, which is the likely cause of any warning on its trajectory's energy.", "known_errors": ["Against 15 barriers of small molecules on Ru, Rh, Ir and NiAl, derived from measurements (three are those of functionals that match molecular beams, one of them RPBE), the mean absolute error was 0.41 eV (46% of the mean size) in rev-vdW-DF2, 0.50 (55%) in r²SCAN+rVV10, 0.35 (39%) in optB88-vdW and 0.16 (18%) in RPBE. On average rev-vdW-DF2 put the 7 from the gas 0.56 eV (77%) too low, the 5 splittings on the surface 0.29 eV (31%) too low and the 3 recombinations 0.28 eV (22%) too high. In rev-vdW-DF2, 29 differences between them of over 0.2 eV (0.87 on average) were 58% off, and 86% had the right sign. So rev-vdW-DF2 missed our pass mark (0.2 eV and 25%, with differences under 50% off and 85% right in sign). RPBE met it. Trends between faces are barely tested. No measured case had a halogen, a precursor or a large ligand, or was on Mo or a silicide.", "A random 162 steps were searched again on PET-MAD alone, about three times as hard and from another seed. In rev-vdW-DF2 its top was over 0.1 eV lower (about 14% of a typical barrier) in 24, and that much higher in 11. Only 10 of the lower ones were converged saddles that lead to the products, and those were at most 0.5 eV lower.", "As a test of the program alone, VASP made r²SCAN+rVV10 single points on the same structures for 1099 steps of smaller fragments without spin. Its barriers differed from our DFT code's by a mean 0.004 eV (0.6% of their mean size), and by at most 0.03."], "outcome": "The top is a saddle that was converged on DFT's forces, with a negative curvature along its mode. DFT relaxations from its two sides gave the structures before and after it. Those could stop at 0.05 eV/Å, so either may be a shelf and no true minimum.", "top_above_the_reactants_eV": {"rev-vdW-DF2": 1.07, "r²SCAN+rVV10": 1.02, "optB88-vdW": 1.08, "RPBE": 0.96, "range": "0.12 eV, 12% of their mean size (0.06 eV without RPBE)"}, "reaction_energy_eV": {"rev-vdW-DF2": 0.14, "r²SCAN+rVV10": 0.02, "optB88-vdW": 0.21, "RPBE": 0.19, "range": "0.19 eV, 136% of their mean size (0.19 eV without RPBE)", "signs": "too near zero to tell"}, "rates": {"about": "By transition-state theory, at kT/h over the highest in free energy of the top and the two sides, with no tunnelling, diffusion or count of equivalent paths. Where two fragments meet, a constant is per site, and is to be multiplied by both coverages. The adsorbate's atoms vibrate harmonically on a rigid slab, with imaginary modes and those under 50 cm⁻¹ raised to that, which understates the entropy of what is loosely bound.", "°C": [200, 300, 400], "forward": {"rev-vdW-DF2_zero_point_change_to_the_top_eV": -0.03, "rev-vdW-DF2_prefactor_over_the_top_at_300_°C_per_s": "2.2e+12", "log10_rate_constant_per_s": {"rev-vdW-DF2": [1.3, 3.2, 4.6], "r²SCAN+rVV10": [1.8, 3.6, 5.0], "optB88-vdW": [1.1, 3.1, 4.5], "RPBE": [2.4, 4.2, 5.4], "range": [1.3, 1.1, 0.9], "range_without_RPBE": [0.7, 0.5, 0.5]}}, "backward": {"rev-vdW-DF2_zero_point_change_to_the_top_eV": -0.01, "rev-vdW-DF2_prefactor_over_the_top_at_300_°C_per_s": "6.2e+12", "log10_rate_constant_per_s": {"rev-vdW-DF2": [3.0, 4.7, 5.9], "r²SCAN+rVV10": [2.2, 4.1, 5.4], "optB88-vdW": [3.6, 5.2, 6.3], "RPBE": [4.7, 6.1, 7.1], "range": [2.5, 2.0, 1.7], "range_without_RPBE": [1.4, 1.1, 0.9]}}}, "in_rev-vdW-DF2": {"apart": {"SiI2CH3*": "Si to 1 Ta; I to 1 Ta", "CH3*": "C to 1 Si and 1 Ta; H to 1 Ta", "SiI2*": "I to 1 Ta; Si to 1 Si and 1 Ta"}, "along_the_path": {"before": {"eV_against_the_top_on_the_structures_mesh": -1.04, "parting_C1–Si5_Å": 1.89, "bonded": "Si to 1 Ta; I to 1 Si and 1 Ta"}, "top": {"eV_against_the_top_on_the_structures_mesh": 0.0, "parting_C1–Si5_Å": 2.23, "bonded": "C to 1 Si; Si to 1 Si and 1 Ta"}, "after": {"eV_against_the_top_on_the_structures_mesh": -0.9, "parting_C1–Si5_Å": 3.81, "bonded": "C to 1 Si; Si to 1 Si and 1 Ta"}}, "at_the_top": {"bonds_to_the_slab_Å": {"C1–Si(s)": [2.19], "Si5–Si(s)": [2.49], "Si5–Ta(s)": [2.58]}, "own_bonds_Å": {"C1–H2": 1.1, "C1–H3": 1.1, "C1–H4": 1.1, "C1–Si5": 2.23, "Si5–I6": 2.53, "Si5–I7": 2.53}, "bader_charge_e": -0.49, "bader_charges_e": {"C1": -0.72, "H2": 0.05, "H3": 0.07, "H4": 0.06, "Si5": 0.89, "I6": -0.43, "I7": -0.41}, "work_function_eV": {"clean": 4.94, "with_it": 4.89}, "d_band_centre_of_the_bonded_atoms_when_clean_eV": 0.62, "largest_move_of_a_slab_atom_Å": 0.15, "wavenumbers_cm-1": "195i 10 32 35 55 59 111 134 222 278 313 343 375 609 699 1189 1353 1370 2915 2970 3034", "structure_Å": "C1 0.00 0.00 2.10; H2 -0.67 -0.87 2.15; H3 0.06 0.45 3.10; H4 1.04 -0.31 1.90; Si5 -1.03 1.94 1.71; I6 0.74 3.28 2.92; I7 -2.79 1.50 3.47; Si(s) -0.13 0.41 -0.05; Ta(s) -1.70 2.37 -0.75"}}, "run_times": ["a search for a fragment's poses with the learned potential PET-MAD (94 atoms): 819 s on 16 vCPUs (Intel Xeon).", "a search for a step's saddles with the learned potential PET-MAD (94 atoms): 2,239 s on 16 vCPUs (AMD EPYC).", "rev-vdW-DF2 search for a saddle and its ends in our DFT code, with the learned potential PET-MAD choosing the steps, 2 runs (94 atoms): 1,322 to 3,339 s each on 16 vCPUs (AMD EPYC, Intel Xeon).", "rev-vdW-DF2 relaxation of a slab in our DFT code (87 atoms): 36 s on 16 vCPUs (AMD EPYC).", "rev-vdW-DF2 single point on a slab in our DFT code, with a search for lower electronic states, 3 runs (87 to 94 atoms): 24 to 769 s each on 16 vCPUs (AMD EPYC, Intel Xeon).", "r²SCAN+rVV10 single point on a slab in our DFT code, with a search for lower electronic states, 2 runs (87 to 94 atoms): 135 to 395 s each on 16 vCPUs (AMD EPYC).", "optB88-vdW single point on a slab in our DFT code, with a search for lower electronic states, 2 runs (87 to 94 atoms): 43 to 78 s each on 16 vCPUs (AMD EPYC).", "RPBE single point on a slab in our DFT code, with a search for lower electronic states, 2 runs (87 to 94 atoms): 48 to 148 s each on 16 vCPUs (AMD EPYC, Intel Xeon).", "searches for saddles and their ends with a learned potential, and not DFT (94 atoms): 7 s on one shared H100.", "rev-vdW-DF2 force constants of an adsorbate by finite differences in our DFT code, 2 runs (94 atoms): 510 to 521 s each on 16 vCPUs (AMD EPYC)."]}